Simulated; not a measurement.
{"material": "amorphous Ta₀.₇Y₀.₃O₁.₆N₀.₄ on GaN", "family": "amorphous insulators on GaN and silicon carbide", "design": {"channel": "GaN", "host": "Ta", "guest": "Y", "share": 0.3, "nitrogen": 0.2}, "what": "one periodic stack of amorphous Ta₀.₇Y₀.₃O₁.₆N₀.₄ and GaN(0001), with two interfaces", "formula": "Ga120Ta25Y11H18N136O64", "method": "Quenched from the melt with the learned potential PET-MAD, and partly relaxed in r²SCAN with the channel's inner planes held. The barriers use this stack's line-up, HSE06 edges for the channel, and dielectric-dependent PBE0 edges for the vibrating glass. The channel is two mirrored halves, whose backs are capped with hydrogen and face each other across a gap.", "check_against_measurements": {"summary": "Barriers for holes were compared with 18 photoemission values from three groups, mostly of simple oxides on GaN. A change of insulator within one group's values was 0.63 eV off, against 1.03 eV for predicting no change, but among the metal oxides alone it was hardly better than predicting no change. Barriers for electrons failed the same check (1.6 eV off, no better than no change), and oxynitrides, the interface's own dipole and the other properties are unchecked.", "properties": {"barrier for holes": {"bar": "missed, with an error in a change of 0.63 eV, where 0.5 was allowed and predicting no change gives 1.03", "least_change_taken_as_resolved": "0.65 eV"}}, "failed": {"barrier for electrons": "an error in a change of 1.63 eV, against a bar of 0.50 and 1.60 for predicting no change"}}, "known_limit": "Against 12 measured cases on GaN and SiC, ten of this method's conduction edges were within about 0.8 eV, as often high as low. MgO's was about 3 eV too low, and that of an oxide of Al and Ti 1.5 eV too high. So a change in the barrier for electrons between insulators was no better than predicting none.", "caveats": ["By our own rule, a cell is partly crystallised if its cations' strongest Bragg peak is over half a perfect crystal's. Glassy ones have 0.15 to 0.4 of it, and some lie between.", "The hybrid's gaps of these glasses can miss those of real films by about 2 eV either way. Silica's is 9.9 eV against a measured 8.9 (Afanas'ev and Stesmans, 2000), and MgO's barriers on GaN are 2.3 eV for holes and 0.1 for electrons, against a measured 1.2 and 2.8 (Supardan and colleagues, 2019)."], "against_photoemission": "This very pair wasn't compared. In the check's Ta₂O₅ on GaN, the insulator's conduction edge over the channel's valence edge is 0.78 eV above one group's measured value, and the barrier for holes is 0.44 eV above one group's measured value. Nitrogen moves the valence edge, and this design may miss by another amount.", "quench_ps": 13.8, "partly_crystallised": false, "strongest_bragg_peak_of_the_cations": 0.296, "barriers_ev": {"electrons": 1.013, "holes": 0.301}, "r2scan_gap_at_one_k_point_ev": 2.048, "largest_force_left_ev_angstrom": 0.071, "structure_from_learned_potential": {"lattice_angstrom": [[9.567, 5.524, 0.0], [-9.567, 5.524, 0.0], [0.0, 0.0, 45.935]], "sites_fractional": [["Ga", 0.004, 0.5012, 0.6115], ["Ga", 0.1715, 0.8401, 0.6125], ["Ga", 0.9985, 0.9998, 0.6117], ["Ga", 0.1645, 0.3338, 0.608], ["Ga", 0.3335, 0.6692, 0.6037], ["Ga", 0.3332, 0.1727, 0.6126], ["Ga", 0.4994, 0.4997, 0.613], ["Ga", 0.6682, 0.8333, 0.6139], ["Ga", 0.5049, 0.0083, 0.6105], ["Ga", 0.6645, 0.3378, 0.6057], ["Ga", 0.8341, 0.6639, 0.6105], ["Ga", 0.8327, 0.1705, 0.6133], ["N", 0.1683, 0.6723, 0.5965], ["N", 0.3357, 0.0062, 0.5976], ["N", 0.1647, 0.1653, 0.5969], ["N", 0.3361, 0.5032, 0.5964], ["N", 0.5031, 0.8369, 0.5979], ["N", 0.494, 0.3364, 0.5957], ["N", 0.6654, 0.6666, 0.5982], ["N", 0.8309, 0.0013, 0.5986], ["N", 0.6695, 0.1701, 0.5955], ["N", 0.8389, 0.5017, 0.5956], ["N", 0.0018, 0.8342, 0.5976], ["N", 0.9978, 0.3332, 0.5964], ["Ga", 0.1649, 0.6674, 0.5536], ["Ga", 0.3334, 0.0011, 0.5549], ["Ga", 0.1664, 0.1653, 0.5544], ["Ga", 0.3344, 0.4992, 0.5534], ["Ga", 0.5027, 0.8357, 0.554], ["Ga", 0.4978, 0.3334, 0.5538], ["Ga", 0.6662, 0.6665, 0.5552], ["Ga", 0.8332, 0.0006, 0.5554], ["Ga", 0.6679, 0.1668, 0.5538], ["Ga", 0.8349, 0.501, 0.5537], ["Ga", 0.0004, 0.8337, 0.5549], ["Ga", 0.9984, 0.3328, 0.5543], ["N", 0.0, 0.5, 0.5403], ["N", 0.1667, 0.8333, 0.5403], ["N", 0.0, 0.0, 0.5403], ["N", 0.1667, 0.3333, 0.5403], ["N", 0.3333, 0.6667, 0.5403], ["N", 0.3333, 0.1667, 0.5403], ["N", 0.5, 0.5, 0.5403], ["N", 0.6667, 0.8333, 0.5403], ["N", 0.5, 0.0, 0.5403], ["N", 0.6667, 0.3333, 0.5403], ["N", 0.8333, 0.6667, 0.5403], ["N", 0.8333, 0.1667, 0.5403], ["Ga", 0.0, 0.5, 0.4977], ["Ga", 0.1667, 0.8333, 0.4977], ["Ga", 0.0, 0.0, 0.4977], ["Ga", 0.1667, 0.3333, 0.4977], ["Ga", 0.3333, 0.6667, 0.4977], ["Ga", 0.3333, 0.1667, 0.4977], ["Ga", 0.5, 0.5, 0.4977], ["Ga", 0.6667, 0.8333, 0.4977], ["Ga", 0.5, 0.0, 0.4977], ["Ga", 0.6667, 0.3333, 0.4977], ["Ga", 0.8333, 0.6667, 0.4977], ["Ga", 0.8333, 0.1667, 0.4977], ["N", 0.1667, 0.6667, 0.4838], ["N", 0.3333, 1.0, 0.4838], ["N", 0.1667, 0.1667, 0.4838], ["N", 0.3333, 0.5, 0.4838], ["N", 0.5, 0.8333, 0.4838], ["N", 0.5, 0.3333, 0.4838], ["N", 0.6667, 0.6667, 0.4838], ["N", 0.8333, 1.0, 0.4838], ["N", 0.6667, 0.1667, 0.4838], ["N", 0.8333, 0.5, 0.4838], ["N", 0.0, 0.8333, 0.4838], ["N", 1.0, 0.3333, 0.4838], ["Ga", 0.1667, 0.6667, 0.4412], ["Ga", 0.3333, 1.0, 0.4412], ["Ga", 0.1667, 0.1667, 0.4412], ["Ga", 0.3333, 0.5, 0.4412], ["Ga", 0.5, 0.8333, 0.4412], ["Ga", 0.5, 0.3333, 0.4412], ["Ga", 0.6667, 0.6667, 0.4412], ["Ga", 0.8333, 1.0, 0.4412], ["Ga", 0.6667, 0.1667, 0.4412], ["Ga", 0.8333, 0.5, 0.4412], ["Ga", 0.0, 0.8333, 0.4412], ["Ga", 1.0, 0.3333, 0.4412], ["N", 0.0, 0.5, 0.4273], ["N", 0.1667, 0.8333, 0.4273], ["N", 0.0, 0.0, 0.4273], ["N", 0.1667, 0.3333, 0.4273], ["N", 0.3333, 0.6667, 0.4273], ["N", 0.3333, 0.1667, 0.4273], ["N", 0.5, 0.5, 0.4273], ["N", 0.6667, 0.8333, 0.4273], ["N", 0.5, 0.0, 0.4273], ["N", 0.6667, 0.3333, 0.4273], ["N", 0.8333, 0.6667, 0.4273], ["N", 0.8333, 0.1667, 0.4273], ["Ga", 0.0, 0.5, 0.3846], ["Ga", 0.1667, 0.8333, 0.3846], ["Ga", 0.0, 0.0, 0.3846], ["Ga", 0.1667, 0.3333, 0.3846], ["Ga", 0.3333, 0.6667, 0.3846], ["Ga", 0.3333, 0.1667, 0.3846], ["Ga", 0.5, 0.5, 0.3846], ["Ga", 0.6667, 0.8333, 0.3846], ["Ga", 0.5, 0.0, 0.3846], ["Ga", 0.6667, 0.3333, 0.3846], ["Ga", 0.8333, 0.6667, 0.3846], ["Ga", 0.8333, 0.1667, 0.3846], ["N", 0.1667, 0.6667, 0.3707], ["N", 0.3333, 1.0, 0.3707], ["N", 0.1667, 0.1667, 0.3707], ["N", 0.3333, 0.5, 0.3707], ["N", 0.5, 0.8333, 0.3707], ["N", 0.5, 0.3333, 0.3707], ["N", 0.6667, 0.6667, 0.3707], ["N", 0.8333, 1.0, 0.3707], ["N", 0.6667, 0.1667, 0.3707], ["N", 0.8333, 0.5, 0.3707], ["N", 0.0, 0.8333, 0.3707], ["N", 1.0, 0.3333, 0.3707], ["H", 0.3333, 1.0, 0.3485], ["H", 0.1667, 0.1667, 0.3485], ["H", 0.3333, 0.5, 0.3485], ["H", 0.5, 0.8333, 0.3485], ["H", 0.6667, 0.6667, 0.3485], ["H", 0.6667, 0.1667, 0.3485], ["H", 0.8333, 0.5, 0.3485], ["H", 0.0, 0.8333, 0.3485], ["H", 1.0, 0.3333, 0.3485], ["Ga", 0.0006, 0.5074, 0.999], ["Ga", 0.1718, 0.8392, 0.9992], ["Ga", 0.0022, 0.0054, 0.0012], ["Ga", 0.167, 0.3353, 0.0073], ["Ga", 0.3362, 0.6729, 1.0], ["Ga", 0.3395, 0.1736, 0.0005], ["Ga", 0.5013, 0.5045, 0.0017], ["Ga", 0.6726, 0.8387, 0.9993], ["Ga", 0.5051, 0.0029, 0.9992], ["Ga", 0.6672, 0.3398, 0.9966], ["Ga", 0.8332, 0.6687, 0.9962], ["Ga", 0.8316, 0.1693, 0.0014], ["N", 0.1693, 0.6716, 0.0143], ["N", 0.3382, 0.0053, 0.0134], ["N", 0.1718, 0.1706, 0.015], ["N", 0.333, 0.5048, 0.0144], ["N", 0.5051, 0.8365, 0.0136], ["N", 0.5032, 0.3388, 0.0146], ["N", 0.6693, 0.6715, 0.0133], ["N", 0.8344, 0.0032, 0.0149], ["N", 0.6664, 0.1735, 0.0133], ["N", 0.8329, 0.5038, 0.0129], ["N", 0.0018, 0.8361, 0.0122], ["N", 0.0007, 0.3387, 0.0137], ["Ga", 0.1669, 0.6674, 0.0563], ["Ga", 0.3341, 0.0002, 0.0561], ["Ga", 0.1677, 0.1656, 0.0577], ["Ga", 0.3351, 0.5025, 0.0575], ["Ga", 0.5012, 0.8341, 0.0562], ["Ga", 0.5013, 0.3338, 0.0565], ["Ga", 0.6683, 0.6681, 0.056], ["Ga", 0.8328, 0.9997, 0.0569], ["Ga", 0.6656, 0.1681, 0.056], ["Ga", 0.8324, 0.5003, 0.0554], ["Ga", 0.9998, 0.8323, 0.0556], ["Ga", 0.9985, 0.3345, 0.0572], ["N", 0.0, 0.5, 0.0705], ["N", 0.1667, 0.8333, 0.0705], ["N", 0.0, 0.0, 0.0705], ["N", 0.1667, 0.3333, 0.0705], ["N", 0.3333, 0.6667, 0.0705], ["N", 0.3333, 0.1667, 0.0705], ["N", 0.5, 0.5, 0.0705], ["N", 0.6667, 0.8333, 0.0705], ["N", 0.5, 0.0, 0.0705], ["N", 0.6667, 0.3333, 0.0705], ["N", 0.8333, 0.6667, 0.0705], ["N", 0.8333, 0.1667, 0.0705], ["Ga", 0.0, 0.5, 0.1131], ["Ga", 0.1667, 0.8333, 0.1131], ["Ga", 0.0, 0.0, 0.1131], ["Ga", 0.1667, 0.3333, 0.1131], ["Ga", 0.3333, 0.6667, 0.1131], ["Ga", 0.3333, 0.1667, 0.1131], ["Ga", 0.5, 0.5, 0.1131], ["Ga", 0.6667, 0.8333, 0.1131], ["Ga", 0.5, 0.0, 0.1131], ["Ga", 0.6667, 0.3333, 0.1131], ["Ga", 0.8333, 0.6667, 0.1131], ["Ga", 0.8333, 0.1667, 0.1131], ["N", 0.1667, 0.6667, 0.127], ["N", 0.3333, 1.0, 0.127], ["N", 0.1667, 0.1667, 0.127], ["N", 0.3333, 0.5, 0.127], ["N", 0.5, 0.8333, 0.127], ["N", 0.5, 0.3333, 0.127], ["N", 0.6667, 0.6667, 0.127], ["N", 0.8333, 1.0, 0.127], ["N", 0.6667, 0.1667, 0.127], ["N", 0.8333, 0.5, 0.127], ["N", 0.0, 0.8333, 0.127], ["N", 1.0, 0.3333, 0.127], ["Ga", 0.1667, 0.6667, 0.1696], ["Ga", 0.3333, 1.0, 0.1696], ["Ga", 0.1667, 0.1667, 0.1696], ["Ga", 0.3333, 0.5, 0.1696], ["Ga", 0.5, 0.8333, 0.1696], ["Ga", 0.5, 0.3333, 0.1696], ["Ga", 0.6667, 0.6667, 0.1696], ["Ga", 0.8333, 1.0, 0.1696], ["Ga", 0.6667, 0.1667, 0.1696], ["Ga", 0.8333, 0.5, 0.1696], ["Ga", 0.0, 0.8333, 0.1696], ["Ga", 1.0, 0.3333, 0.1696], ["N", 0.0, 0.5, 0.1836], ["N", 0.1667, 0.8333, 0.1836], ["N", 0.0, 0.0, 0.1836], ["N", 0.1667, 0.3333, 0.1836], ["N", 0.3333, 0.6667, 0.1836], ["N", 0.3333, 0.1667, 0.1836], ["N", 0.5, 0.5, 0.1836], ["N", 0.6667, 0.8333, 0.1836], ["N", 0.5, 0.0, 0.1836], ["N", 0.6667, 0.3333, 0.1836], ["N", 0.8333, 0.6667, 0.1836], ["N", 0.8333, 0.1667, 0.1836], ["Ga", 0.0, 0.5, 0.2262], ["Ga", 0.1667, 0.8333, 0.2262], ["Ga", 0.0, 0.0, 0.2262], ["Ga", 0.1667, 0.3333, 0.2262], ["Ga", 0.3333, 0.6667, 0.2262], ["Ga", 0.3333, 0.1667, 0.2262], ["Ga", 0.5, 0.5, 0.2262], ["Ga", 0.6667, 0.8333, 0.2262], ["Ga", 0.5, 0.0, 0.2262], ["Ga", 0.6667, 0.3333, 0.2262], ["Ga", 0.8333, 0.6667, 0.2262], ["Ga", 0.8333, 0.1667, 0.2262], ["N", 0.1667, 0.6667, 0.2401], ["N", 0.3333, 1.0, 0.2401], ["N", 0.1667, 0.1667, 0.2401], ["N", 0.3333, 0.5, 0.2401], ["N", 0.5, 0.8333, 0.2401], ["N", 0.5, 0.3333, 0.2401], ["N", 0.6667, 0.6667, 0.2401], ["N", 0.8333, 1.0, 0.2401], ["N", 0.6667, 0.1667, 0.2401], ["N", 0.8333, 0.5, 0.2401], ["N", 0.0, 0.8333, 0.2401], ["N", 1.0, 0.3333, 0.2401], ["H", 0.3333, 1.0, 0.2623], ["H", 0.1667, 0.1667, 0.2623], ["H", 0.3333, 0.5, 0.2623], ["H", 0.5, 0.8333, 0.2623], ["H", 0.6667, 0.6667, 0.2623], ["H", 0.6667, 0.1667, 0.2623], ["H", 0.8333, 0.5, 0.2623], ["H", 0.0, 0.8333, 0.2623], ["H", 1.0, 0.3333, 0.2623], ["O", 0.0339, 0.2412, 0.9178], ["Ta", 0.0599, 0.3709, 0.8848], ["O", 0.9014, 0.918, 0.9168], ["O", 0.3091, 0.7123, 0.7567], ["Ta", 0.5444, 0.8733, 0.9296], ["O", 0.1982, 0.3289, 0.8734], ["O", 0.1748, 0.5552, 0.907], ["Ta", 0.479, 0.9134, 0.7659], ["O", 0.1819, 0.3519, 0.6471], ["O", 0.8267, 0.6386, 0.6497], ["O", 0.7822, 0.601, 0.8209], ["O", 0.9331, 0.5018, 0.7591], ["Ta", 0.5668, 0.8344, 0.828], ["N", 0.6486, 0.3607, 0.9557], ["Y", 0.6645, 0.6669, 0.7901], ["N", 0.6836, 0.45, 0.728], ["O", 0.1771, 0.9927, 0.7042], ["Ta", 0.1752, 0.6756, 0.9403], ["O", 0.5645, 0.169, 0.9024], ["N", 0.4871, 0.4404, 0.7792], ["O", 0.0813, 0.6684, 0.8042], ["O", 0.4668, 0.4903, 0.9621], ["Ta", 0.1051, 0.6698, 0.7605], ["Y", 0.636, 0.5376, 0.8619], ["O", 0.8037, 0.4823, 0.8692], ["N", 0.4304, 0.8605, 0.8497], ["O", 0.013, 0.0621, 0.9637], ["Ta", 0.8563, 0.0355, 0.7498], ["O", 0.0389, 0.5191, 0.6504], ["O", 0.3279, 0.1863, 0.6533], ["O", 0.3231, 0.9177, 0.7975], ["Ta", 0.7344, 0.733, 0.9265], ["O", 0.8305, 0.9887, 0.705], ["O", 0.375, 0.2628, 0.9041], ["O", 0.0181, 0.945, 0.8082], ["N", 0.5779, 0.0038, 0.8013], ["Y", 0.0088, 0.6729, 0.6762], ["O", 0.0532, 0.0393, 0.8672], ["O", 0.5562, 0.6148, 0.7213], ["N", 0.2833, 0.0439, 0.8405], ["O", 0.1886, 0.847, 0.6526], ["Ta", 0.7207, 0.1766, 0.8868], ["O", 0.2134, 0.9996, 0.8966], ["O", 0.2069, 0.8528, 0.9591], ["O", 0.8556, 0.387, 0.8148], ["N", 0.2741, 0.4849, 0.6985], ["O", 0.2829, 0.1484, 0.7741], ["Ta", 0.4522, 0.0348, 0.8309], ["Ta", 0.4973, 0.3703, 0.9393], ["O", 0.1177, 0.1996, 0.6907], ["Ta", 0.7137, 0.2687, 0.6694], ["N", 0.0155, 0.5428, 0.9588], ["Ta", 0.1369, 0.881, 0.8155], ["Ta", 0.5166, 0.4403, 0.7359], ["O", 0.83, 0.1651, 0.962], ["O", 0.5547, 0.7205, 0.9131], ["O", 0.57, 0.6626, 0.8342], ["Y", 0.0295, 0.3545, 0.683], ["Y", 0.6875, 0.6636, 0.6792], ["O", 0.3892, 0.2975, 0.7097], ["Ta", 0.7434, 0.2009, 0.7986], ["Ta", 0.2057, 0.007, 0.7459], ["N", 0.7068, 0.0202, 0.909], ["Ta", 0.2993, 0.6548, 0.7143], ["N", 0.0519, 0.7747, 0.8522], ["Ta", 0.7957, 0.3536, 0.7358], ["Ta", 0.9995, 0.9944, 0.6918], ["O", 0.0348, 0.0504, 0.7409], ["Ta", 0.9007, 0.0849, 0.9366], ["Y", 0.3611, 0.0263, 0.678], ["O", 0.8905, 0.2497, 0.7243], ["O", 0.9154, 0.2255, 0.8616], ["O", 0.8531, 0.42, 0.6915], ["N", 0.0866, 0.8296, 0.7621], ["O", 0.6565, 0.8175, 0.6544], ["O", 0.7874, 0.8634, 0.7656], ["O", 0.5203, 0.217, 0.8084], ["N", 0.8225, 0.1914, 0.6547], ["N", 0.8127, 0.6769, 0.9554], ["Ta", 0.2673, 0.1935, 0.8688], ["O", 0.6376, 0.3436, 0.645], ["O", 0.5982, 0.1537, 0.6992], ["Y", 0.2215, 0.7263, 0.8736], ["O", 0.8697, 0.3396, 0.905], ["O", 0.6907, 0.8571, 0.9574], ["O", 0.3384, 0.6884, 0.9597], ["O", 0.6481, 0.154, 0.847], ["O", 0.3693, 0.9848, 0.7412], ["O", 0.4111, 0.815, 0.6927], ["Y", 0.8366, 0.5092, 0.9245], ["Y", 0.3668, 0.0398, 0.9305], ["N", 0.8752, 0.1463, 0.7853], ["O", 0.5199, 0.7682, 0.7874], ["O", 0.6257, 0.9593, 0.7402], ["O", 0.9876, 0.9868, 0.6517], ["O", 0.2134, 0.2334, 0.8239], ["N", 0.6778, 0.2231, 0.7631], ["O", 0.5274, 0.0344, 0.6499], ["O", 0.3725, 0.8439, 0.9119], ["O", 0.6246, 0.5174, 0.9116], ["O", 0.8191, 0.7156, 0.8883], ["Ta", 0.39, 0.2804, 0.8049], ["O", 0.4433, 0.337, 0.8485], ["Y", 0.9747, 0.1039, 0.8276], ["Y", 0.6375, 0.9658, 0.6849], ["Ta", 0.02, 0.8677, 0.8868], ["O", 0.3549, 0.1909, 0.9602], ["O", 0.0655, 0.5162, 0.8567], ["O", 0.5157, 0.9879, 0.9589], ["O", 0.4786, 0.4883, 0.6542], ["Ta", 0.916, 0.551, 0.836], ["N", 0.1198, 0.6351, 0.7163], ["Ta", 0.3074, 0.3467, 0.676], ["O", 0.9095, 0.7935, 0.6971], ["O", 0.0655, 0.7274, 0.9093], ["O", 0.751, 0.9467, 0.8369]]}, "structure_after_r2scan": {"lattice_angstrom": [[9.567, 5.524, 0.0], [-9.567, 5.524, 0.0], [0.0, 0.0, 45.935]], "sites_fractional": [["Ga", 0.0027, 0.497, 0.6113], ["Ga", 0.1695, 0.8353, 0.6127], ["Ga", 0.9976, 0.996, 0.612], ["Ga", 0.163, 0.3298, 0.6083], ["Ga", 0.3322, 0.6664, 0.6045], ["Ga", 0.3317, 0.1677, 0.6128], ["Ga", 0.4969, 0.4949, 0.6132], ["Ga", 0.6668, 0.8288, 0.6143], ["Ga", 0.5043, 0.0059, 0.611], ["Ga", 0.6636, 0.3351, 0.606], ["Ga", 0.8329, 0.6606, 0.6108], ["Ga", 0.8323, 0.1665, 0.6131], ["N", 0.167, 0.6687, 0.5964], ["N", 0.3347, 0.0022, 0.5979], ["N", 0.1638, 0.1615, 0.597], ["N", 0.3343, 0.5001, 0.5968], ["N", 0.5023, 0.8345, 0.5983], ["N", 0.4926, 0.3325, 0.5959], ["N", 0.6635, 0.6625, 0.5984], ["N", 0.83, 0.997, 0.5987], ["N", 0.6685, 0.1675, 0.5956], ["N", 0.8375, 0.4986, 0.5957], ["N", 0.0006, 0.8309, 0.5977], ["N", 0.9973, 0.3298, 0.5963], ["Ga", 0.1649, 0.6672, 0.5538], ["Ga", 0.3334, 0.0008, 0.5552], ["Ga", 0.1663, 0.1648, 0.5546], ["Ga", 0.3342, 0.4989, 0.5537], ["Ga", 0.5026, 0.8355, 0.5544], ["Ga", 0.4977, 0.333, 0.554], ["Ga", 0.6661, 0.6661, 0.5554], ["Ga", 0.8331, 0.0, 0.5556], ["Ga", 0.6677, 0.1665, 0.554], ["Ga", 0.8347, 0.5006, 0.5539], ["Ga", 0.0002, 0.8332, 0.5551], ["Ga", 0.9984, 0.3324, 0.5543], ["N", 0.0, 0.5, 0.5403], ["N", 0.1667, 0.8333, 0.5403], ["N", 0.0, 0.0, 0.5403], ["N", 0.1667, 0.3333, 0.5403], ["N", 0.3333, 0.6667, 0.5403], ["N", 0.3333, 0.1667, 0.5403], ["N", 0.5, 0.5, 0.5403], ["N", 0.6667, 0.8333, 0.5403], ["N", 0.5, 0.0, 0.5403], ["N", 0.6667, 0.3333, 0.5403], ["N", 0.8333, 0.6667, 0.5403], ["N", 0.8333, 0.1667, 0.5403], ["Ga", 0.0, 0.5, 0.4977], ["Ga", 0.1667, 0.8333, 0.4977], ["Ga", 0.0, 0.0, 0.4977], ["Ga", 0.1667, 0.3333, 0.4977], ["Ga", 0.3333, 0.6667, 0.4977], ["Ga", 0.3333, 0.1667, 0.4977], ["Ga", 0.5, 0.5, 0.4977], ["Ga", 0.6667, 0.8333, 0.4977], ["Ga", 0.5, 0.0, 0.4977], ["Ga", 0.6667, 0.3333, 0.4977], ["Ga", 0.8333, 0.6667, 0.4977], ["Ga", 0.8333, 0.1667, 0.4977], ["N", 0.1667, 0.6667, 0.4838], ["N", 0.3333, 1.0, 0.4838], ["N", 0.1667, 0.1667, 0.4838], ["N", 0.3333, 0.5, 0.4838], ["N", 0.5, 0.8333, 0.4838], ["N", 0.5, 0.3333, 0.4838], ["N", 0.6667, 0.6667, 0.4838], ["N", 0.8333, 1.0, 0.4838], ["N", 0.6667, 0.1667, 0.4838], ["N", 0.8333, 0.5, 0.4838], ["N", 0.0, 0.8333, 0.4838], ["N", 1.0, 0.3333, 0.4838], ["Ga", 0.1667, 0.6667, 0.4412], ["Ga", 0.3333, 1.0, 0.4412], ["Ga", 0.1667, 0.1667, 0.4412], ["Ga", 0.3333, 0.5, 0.4412], ["Ga", 0.5, 0.8333, 0.4412], ["Ga", 0.5, 0.3333, 0.4412], ["Ga", 0.6667, 0.6667, 0.4412], ["Ga", 0.8333, 1.0, 0.4412], ["Ga", 0.6667, 0.1667, 0.4412], ["Ga", 0.8333, 0.5, 0.4412], ["Ga", 0.0, 0.8333, 0.4412], ["Ga", 1.0, 0.3333, 0.4412], ["N", 0.0, 0.5, 0.4273], ["N", 0.1667, 0.8333, 0.4273], ["N", 0.0, 0.0, 0.4273], ["N", 0.1667, 0.3333, 0.4273], ["N", 0.3333, 0.6667, 0.4273], ["N", 0.3333, 0.1667, 0.4273], ["N", 0.5, 0.5, 0.4273], ["N", 0.6667, 0.8333, 0.4273], ["N", 0.5, 0.0, 0.4273], ["N", 0.6667, 0.3333, 0.4273], ["N", 0.8333, 0.6667, 0.4273], ["N", 0.8333, 0.1667, 0.4273], ["Ga", 0.0, 0.5, 0.3846], ["Ga", 0.1667, 0.8333, 0.3846], ["Ga", 0.0, 0.0, 0.3846], ["Ga", 0.1667, 0.3333, 0.3846], ["Ga", 0.3333, 0.6667, 0.3846], ["Ga", 0.3333, 0.1667, 0.3846], ["Ga", 0.5, 0.5, 0.3846], ["Ga", 0.6667, 0.8333, 0.3846], ["Ga", 0.5, 0.0, 0.3846], ["Ga", 0.6667, 0.3333, 0.3846], ["Ga", 0.8333, 0.6667, 0.3846], ["Ga", 0.8333, 0.1667, 0.3846], ["N", 0.1667, 0.6667, 0.3707], ["N", 0.3333, 1.0, 0.3707], ["N", 0.1667, 0.1667, 0.3707], ["N", 0.3333, 0.5, 0.3707], ["N", 0.5, 0.8333, 0.3707], ["N", 0.5, 0.3333, 0.3707], ["N", 0.6667, 0.6667, 0.3707], ["N", 0.8333, 1.0, 0.3707], ["N", 0.6667, 0.1667, 0.3707], ["N", 0.8333, 0.5, 0.3707], ["N", 0.0, 0.8333, 0.3707], ["N", 1.0, 0.3333, 0.3707], ["H", 0.3333, 1.0, 0.3485], ["H", 0.1667, 0.1667, 0.3485], ["H", 0.3333, 0.5, 0.3485], ["H", 0.5, 0.8333, 0.3485], ["H", 0.6667, 0.6667, 0.3485], ["H", 0.6667, 0.1667, 0.3485], ["H", 0.8333, 0.5, 0.3485], ["H", 0.0, 0.8333, 0.3485], ["H", 1.0, 0.3333, 0.3485], ["Ga", 0.9989, 0.504, 0.9987], ["Ga", 0.1707, 0.8356, 0.9989], ["Ga", 0.0006, 0.0013, 0.0011], ["Ga", 0.1668, 0.3339, 0.0069], ["Ga", 0.3347, 0.6698, 0.0005], ["Ga", 0.3383, 0.1695, 0.0005], ["Ga", 0.4995, 0.5007, 0.0016], ["Ga", 0.6715, 0.8358, 0.9991], ["Ga", 0.5043, 0.9998, 0.9989], ["Ga", 0.666, 0.3366, 0.9963], ["Ga", 0.8312, 0.665, 0.9962], ["Ga", 0.8315, 0.166, 0.001], ["N", 0.1678, 0.6687, 0.0143], ["N", 0.3375, 0.0017, 0.0134], ["N", 0.1704, 0.1682, 0.0146], ["N", 0.3327, 0.5025, 0.0148], ["N", 0.5044, 0.8341, 0.0136], ["N", 0.502, 0.3355, 0.0146], ["N", 0.6673, 0.6685, 0.0133], ["N", 0.8336, 0.0002, 0.0149], ["N", 0.6661, 0.1702, 0.013], ["N", 0.8315, 0.5008, 0.0129], ["N", 0.0009, 0.8326, 0.0123], ["N", 0.9998, 0.3358, 0.0137], ["Ga", 0.1665, 0.667, 0.0563], ["Ga", 0.334, 0.9996, 0.056], ["Ga", 0.1675, 0.1654, 0.0574], ["Ga", 0.3349, 0.5021, 0.0575], ["Ga", 0.5013, 0.8341, 0.0561], ["Ga", 0.5013, 0.3335, 0.0564], ["Ga", 0.668, 0.6678, 0.0559], ["Ga", 0.8326, 0.9994, 0.0568], ["Ga", 0.6656, 0.1678, 0.0557], ["Ga", 0.8321, 0.5, 0.0553], ["Ga", 0.9997, 0.8317, 0.0554], ["Ga", 0.9983, 0.3342, 0.057], ["N", 0.0, 0.5, 0.0705], ["N", 0.1667, 0.8333, 0.0705], ["N", 0.0, 0.0, 0.0705], ["N", 0.1667, 0.3333, 0.0705], ["N", 0.3333, 0.6667, 0.0705], ["N", 0.3333, 0.1667, 0.0705], ["N", 0.5, 0.5, 0.0705], ["N", 0.6667, 0.8333, 0.0705], ["N", 0.5, 0.0, 0.0705], ["N", 0.6667, 0.3333, 0.0705], ["N", 0.8333, 0.6667, 0.0705], ["N", 0.8333, 0.1667, 0.0705], ["Ga", 0.0, 0.5, 0.1131], ["Ga", 0.1667, 0.8333, 0.1131], ["Ga", 0.0, 0.0, 0.1131], ["Ga", 0.1667, 0.3333, 0.1131], ["Ga", 0.3333, 0.6667, 0.1131], ["Ga", 0.3333, 0.1667, 0.1131], ["Ga", 0.5, 0.5, 0.1131], ["Ga", 0.6667, 0.8333, 0.1131], ["Ga", 0.5, 0.0, 0.1131], ["Ga", 0.6667, 0.3333, 0.1131], ["Ga", 0.8333, 0.6667, 0.1131], ["Ga", 0.8333, 0.1667, 0.1131], ["N", 0.1667, 0.6667, 0.127], ["N", 0.3333, 1.0, 0.127], ["N", 0.1667, 0.1667, 0.127], ["N", 0.3333, 0.5, 0.127], ["N", 0.5, 0.8333, 0.127], ["N", 0.5, 0.3333, 0.127], ["N", 0.6667, 0.6667, 0.127], ["N", 0.8333, 1.0, 0.127], ["N", 0.6667, 0.1667, 0.127], ["N", 0.8333, 0.5, 0.127], ["N", 0.0, 0.8333, 0.127], ["N", 1.0, 0.3333, 0.127], ["Ga", 0.1667, 0.6667, 0.1696], ["Ga", 0.3333, 1.0, 0.1696], ["Ga", 0.1667, 0.1667, 0.1696], ["Ga", 0.3333, 0.5, 0.1696], ["Ga", 0.5, 0.8333, 0.1696], ["Ga", 0.5, 0.3333, 0.1696], ["Ga", 0.6667, 0.6667, 0.1696], ["Ga", 0.8333, 1.0, 0.1696], ["Ga", 0.6667, 0.1667, 0.1696], ["Ga", 0.8333, 0.5, 0.1696], ["Ga", 0.0, 0.8333, 0.1696], ["Ga", 1.0, 0.3333, 0.1696], ["N", 0.0, 0.5, 0.1836], ["N", 0.1667, 0.8333, 0.1836], ["N", 0.0, 0.0, 0.1836], ["N", 0.1667, 0.3333, 0.1836], ["N", 0.3333, 0.6667, 0.1836], ["N", 0.3333, 0.1667, 0.1836], ["N", 0.5, 0.5, 0.1836], ["N", 0.6667, 0.8333, 0.1836], ["N", 0.5, 0.0, 0.1836], ["N", 0.6667, 0.3333, 0.1836], ["N", 0.8333, 0.6667, 0.1836], ["N", 0.8333, 0.1667, 0.1836], ["Ga", 0.0, 0.5, 0.2262], ["Ga", 0.1667, 0.8333, 0.2262], ["Ga", 0.0, 0.0, 0.2262], ["Ga", 0.1667, 0.3333, 0.2262], ["Ga", 0.3333, 0.6667, 0.2262], ["Ga", 0.3333, 0.1667, 0.2262], ["Ga", 0.5, 0.5, 0.2262], ["Ga", 0.6667, 0.8333, 0.2262], ["Ga", 0.5, 0.0, 0.2262], ["Ga", 0.6667, 0.3333, 0.2262], ["Ga", 0.8333, 0.6667, 0.2262], ["Ga", 0.8333, 0.1667, 0.2262], ["N", 0.1667, 0.6667, 0.2401], ["N", 0.3333, 1.0, 0.2401], ["N", 0.1667, 0.1667, 0.2401], ["N", 0.3333, 0.5, 0.2401], ["N", 0.5, 0.8333, 0.2401], ["N", 0.5, 0.3333, 0.2401], ["N", 0.6667, 0.6667, 0.2401], ["N", 0.8333, 1.0, 0.2401], ["N", 0.6667, 0.1667, 0.2401], ["N", 0.8333, 0.5, 0.2401], ["N", 0.0, 0.8333, 0.2401], ["N", 1.0, 0.3333, 0.2401], ["H", 0.3333, 1.0, 0.2623], ["H", 0.1667, 0.1667, 0.2623], ["H", 0.3333, 0.5, 0.2623], ["H", 0.5, 0.8333, 0.2623], ["H", 0.6667, 0.6667, 0.2623], ["H", 0.6667, 0.1667, 0.2623], ["H", 0.8333, 0.5, 0.2623], ["H", 0.0, 0.8333, 0.2623], ["H", 1.0, 0.3333, 0.2623], ["O", 0.0335, 0.223, 0.9175], ["Ta", 0.0599, 0.3553, 0.8851], ["O", 0.8922, 0.9, 0.9147], ["O", 0.3006, 0.6893, 0.7565], ["Ta", 0.5455, 0.8665, 0.9294], ["O", 0.1985, 0.3121, 0.8738], ["O", 0.1729, 0.5404, 0.9073], ["Ta", 0.4717, 0.889, 0.7669], ["O", 0.1718, 0.3328, 0.6474], ["O", 0.8227, 0.6309, 0.6497], ["O", 0.7788, 0.5779, 0.8204], ["O", 0.9215, 0.4786, 0.7573], ["Ta", 0.5673, 0.816, 0.8283], ["N", 0.6445, 0.3492, 0.9554], ["Y", 0.6576, 0.642, 0.79], ["N", 0.6733, 0.4284, 0.727], ["O", 0.1687, 0.9735, 0.7042], ["Ta", 0.1728, 0.6628, 0.9403], ["O", 0.5648, 0.1552, 0.9015], ["N", 0.4805, 0.4158, 0.7793], ["O", 0.0765, 0.644, 0.804], ["O", 0.46, 0.4756, 0.9623], ["Ta", 0.0949, 0.6426, 0.7604], ["Y", 0.6319, 0.5138, 0.8614], ["O", 0.7958, 0.4541, 0.8685], ["N", 0.4317, 0.8421, 0.8503], ["O", 0.0058, 0.0381, 0.9627], ["Ta", 0.8481, 0.012, 0.7502], ["O", 0.0372, 0.5108, 0.6501], ["O", 0.3235, 0.1728, 0.6534], ["O", 0.3216, 0.8952, 0.7973], ["Ta", 0.7285, 0.7156, 0.9257], ["O", 0.8235, 0.9713, 0.7055], ["O", 0.3717, 0.2426, 0.9045], ["O", 0.0141, 0.9246, 0.8084], ["N", 0.5772, 0.9795, 0.8019], ["Y", 0.0031, 0.6597, 0.6765], ["O", 0.0506, 0.0206, 0.8669], ["O", 0.5513, 0.5965, 0.7224], ["N", 0.2795, 0.0211, 0.8396], ["O", 0.1844, 0.8363, 0.6527], ["Ta", 0.7225, 0.1665, 0.8859], ["O", 0.2107, 0.9831, 0.8955], ["O", 0.2051, 0.8415, 0.9591], ["O", 0.8533, 0.3655, 0.8143], ["N", 0.2726, 0.4719, 0.698], ["O", 0.2753, 0.1217, 0.7748], ["Ta", 0.4497, 0.0133, 0.8309], ["Ta", 0.4912, 0.3564, 0.9393], ["O", 0.1114, 0.1851, 0.6915], ["Ta", 0.708, 0.2541, 0.6687], ["N", 0.0109, 0.5309, 0.9584], ["Ta", 0.1319, 0.8589, 0.8144], ["Ta", 0.5078, 0.4194, 0.7358], ["O", 0.8341, 0.1552, 0.9618], ["O", 0.5517, 0.7097, 0.9139], ["O", 0.57, 0.6418, 0.8341], ["Y", 0.0258, 0.3457, 0.6838], ["Y", 0.6809, 0.6499, 0.6797], ["O", 0.3791, 0.2782, 0.7096], ["Ta", 0.7378, 0.1797, 0.7981], ["Ta", 0.1977, 0.9832, 0.7459], ["N", 0.7078, 0.0102, 0.9088], ["Ta", 0.2983, 0.6426, 0.7138], ["N", 0.0455, 0.754, 0.8516], ["Ta", 0.7791, 0.3262, 0.7345], ["Ta", 0.9941, 0.9802, 0.6921], ["O", 0.026, 0.0268, 0.7411], ["Ta", 0.8965, 0.0683, 0.9361], ["Y", 0.3547, 0.0102, 0.679], ["O", 0.8845, 0.2327, 0.7237], ["O", 0.9164, 0.211, 0.8615], ["O", 0.8478, 0.4048, 0.6909], ["N", 0.0804, 0.8055, 0.7627], ["O", 0.6514, 0.8069, 0.6547], ["O", 0.7791, 0.8419, 0.7667], ["O", 0.5175, 0.1933, 0.8079], ["N", 0.8204, 0.1812, 0.6543], ["N", 0.8043, 0.6644, 0.9557], ["Ta", 0.2627, 0.1719, 0.8688], ["O", 0.6368, 0.3375, 0.6452], ["O", 0.6043, 0.1456, 0.7009], ["Y", 0.2213, 0.7111, 0.8734], ["O", 0.8723, 0.3268, 0.905], ["O", 0.6883, 0.8503, 0.9574], ["O", 0.3329, 0.6758, 0.9604], ["O", 0.6483, 0.1359, 0.8461], ["O", 0.3592, 0.9607, 0.7406], ["O", 0.4048, 0.8048, 0.6918], ["Y", 0.8336, 0.496, 0.9236], ["Y", 0.3647, 0.0286, 0.9298], ["N", 0.8712, 0.1267, 0.7851], ["O", 0.5087, 0.7428, 0.7881], ["O", 0.6151, 0.9327, 0.7402], ["O", 0.9833, 0.9737, 0.6519], ["O", 0.2113, 0.2133, 0.8246], ["N", 0.6674, 0.1983, 0.763], ["O", 0.5279, 0.0347, 0.6507], ["O", 0.3707, 0.8318, 0.9121], ["O", 0.6143, 0.5017, 0.9112], ["O", 0.8204, 0.6866, 0.8902], ["Ta", 0.3858, 0.2555, 0.805], ["O", 0.4414, 0.3112, 0.8486], ["Y", 0.9717, 0.086, 0.8275], ["Y", 0.6334, 0.954, 0.6857], ["Ta", 0.0161, 0.8482, 0.8862], ["O", 0.3516, 0.1775, 0.9604], ["O", 0.064, 0.4994, 0.8567], ["O", 0.5136, 0.9797, 0.9588], ["O", 0.4718, 0.4759, 0.6541], ["Ta", 0.9129, 0.5284, 0.8357], ["N", 0.1171, 0.616, 0.7155], ["Ta", 0.3005, 0.3311, 0.6759], ["O", 0.9017, 0.7782, 0.6975], ["O", 0.0673, 0.7152, 0.9091], ["O", 0.751, 0.9262, 0.8379]]}, "definitions": "The barrier for holes is the channel's valence edge less the insulator's, and that for electrons is the insulator's conduction edge less the channel's. By our own rule, the glass's valence edge passes over one filled level for every 20 anions, which in oxides usually puts it 0.2 to 0.7 eV under the highest, and with nitrogen can put it further. Its conduction edge passes over up to as many empty levels that are spread over fewer than ten atoms.", "run_times": ["r²SCAN and HSE06 on the channel's crystal (4 atoms): 11 s on 16 vCPUs (Intel Xeon).", "melt, quench and vibrations of the glass with PET-MAD, 6 runs (99 atoms): 1,079 to 2,086 s each on 4 vCPUs (AMD EPYC, Intel Xeon).", "r²SCAN relaxation of the glass in the DFT code, 6 runs (99 atoms): 281 to 701 s each on 16 vCPUs (Intel Xeon).", "levels of the glass in the DFT code, once with HSE06 and twice with dielectric-dependent PBE0, 6 runs (99 atoms): 292 to 492 s each on 16 vCPUs (Intel Xeon).", "melt and quench of the insulator on the channel with PET-MAD, 10 runs (284 atoms): 744 to 3,537 s each on 16 vCPUs (AMD EPYC, Intel Xeon).", "r²SCAN relaxation of the stack in the DFT code, 10 runs (374 atoms): 441 to 2,018 s each on 16 vCPUs (Intel Xeon)."]}